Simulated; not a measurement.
{"formula": "Hg2NbCl5", "space_group": "I4mm", "property": "relaxed structure and formation energy", "method": {"name": "r²SCAN+rVV10", "program": "dft", "known_error": "On crystals of molecules or chains in our tests, it missed measured formation enthalpies by 0.07 eV per atom and volumes by 3% on average. Its competing phases and elements may have used any of our builds. Put on one zero, their energies agreed within 0.13 meV per atom in nine of ten, but about one magnetic run in fifty ended in another state."}, "notes": ["The values with spin–orbit coupling rest on a further run, with no atom moved and the spins started along c. All the others leave it out.", "The hull is built from a list of measured and predicted phases of these elements, in the same method. Most of those were relaxed by a learned potential and then loosely by DFT, which in a few left the potential's cell as it was.", "In our tests the cohesive energies of 22 transition metals missed by 0.4 eV per atom on average, and a compound carries its elements' errors in proportion.", "The states at the Fermi level are averaged over about 0.1 eV.", "A label such as Cl1 counts that element's sites, in the structure's order.", "The formation energy is relative to solid Hg, bcc Nb and Cl₂ molecules.", "Our list of phases has no other structure of this formula, so none was compared.", "Without a U, r²SCAN+rVV10 can turn an insulating oxide or halide with moments into a metal.", "r²SCAN+rVV10 can give a metal moments that are too large, or that the real one lacks, and can choose the wrong order."], "structure": {"cell": {"a": 8.996, "c": 5.588}, "sites": [["Hg", "4b", 0, 0.5, 0], ["Nb", "2a", 0, 0, 0.1959], ["Cl", "2a", 0, 0, 0.5983], ["Cl", "8c", 0.1781, 0.1781, 0.0923]], "relaxed_in": "r²SCAN+rVV10", "before_relaxation": {"source": "a calculated one from the Alexandria database", "space_group": "I4mm", "cell": {"a": 9.815, "c": 5.82}, "sites": [["Hg", "4b", 0, 0.5, 0], ["Nb", "2a", 0, 0, 0.1592], ["Cl", "2a", 0, 0, 0.5466], ["Cl", "8c", 0.1636, 0.1636, 0.0551]]}}, "values": {"formation_energy_eV_per_atom": -1.12, "energy_above_hull_meV_per_atom": 77, "cohesive_energy_eV_per_atom": 2.97, "band_gap_eV": 0.0, "states_at_fermi_level_per_eV_per_atom": 0.23, "unenhanced_sommerfeld_coefficient_mJ_per_K2_per_mol_of_atoms": 0.55, "density_g_per_cm3": 4.93, "volume_Å3_per_atom": 28.27, "magnetic_order": "antiferromagnetic", "kind_of_order_is_decided_in_this_method": true, "net_moment_μB_per_formula_unit": 0.0, "formation_energy_with_spin_orbit_eV_per_atom": -1.11, "band_gap_with_spin_orbit_eV": 0.0, "states_at_fermi_level_with_spin_orbit_per_eV_per_atom": 0.24, "dimensions_of_bonding": 1, "is_polar": true, "nearest_neighbours_Å": {"Nb–Cl": 2.25, "Hg–Hg": 2.79}, "neighbours": {"Hg": "2 Hg at 2.79 Å (180° apart)", "Nb": "5 Cl (1 at 2.25 and 4 at 2.34 Å) [NbCl₅ square pyramid]", "Cl1": "1 Nb at 2.25 Å", "Cl2": "1 Nb at 2.34 Å"}, "lowest_mixture_of_other_formulas": [{"formula": "NbCl4", "space_group": "C2/m", "share_of_atoms": 0.625, "formation_energy_eV_per_atom": -1.619, "structure_is_from": "the Materials Project"}, {"formula": "HgCl", "space_group": "I4/mmm", "share_of_atoms": 0.25, "formation_energy_eV_per_atom": -0.738, "structure_is_from": "the Materials Project"}, {"formula": "Hg", "share_of_atoms": 0.125}], "energy_above_that_mixture_meV_per_atom": 77}, "notes_on_the_results": {"notes": ["DFT reaches this structure both by itself and after a learned potential has taken the relaxation's first steps. No distortion of lower symmetry was looked for, except any that an order of spins or orbitals brings, so the crystal may be unstable against one.", "The strongest bonds, judged by their lengths, form chains and separate NbCl₅ groups, and the shortest contact between those is Nb–Cl at 3.34 Å. That joins two of one kind of part, and not parts of different kinds.", "Its electrons could fill whole bands, but these overlap the next by at least 0.78 eV."]}, "run_times": {"relaxation_and_ground_state": ["The learned potential PET-MAD, first guess at the structure, which DFT may not use (8 atoms): 9 s on 4 vCPUs (AMD EPYC).", "r²SCAN+rVV10 single point, 15 runs: from 8 s (8 atoms, 96 k-points, light settings) to 37 s (8 atoms, 6×6×6 k-mesh, spin-polarised, light settings) on 4 vCPUs (Intel Xeon), summing to 4.0 min.", "r²SCAN+rVV10 single point, 5 runs (16 atoms, spin-polarised, light settings): from 9 s (48 k-points) to 20 s (108 k-points) on 16 vCPUs (Intel Xeon), summing to 68 s.", "r²SCAN+rVV10 relaxation, 7 runs (spin-polarised): from 10 s (8 atoms, 81 k-points, 4 steps) to 35 s (16 atoms, 192 k-points, 4 steps) on 16 vCPUs, summing to 2.8 min.", "r²SCAN+rVV10 single point with band energies (16 atoms, 192 k-points, bands at 73 k-points, spin-polarised): 48 s on 16 vCPUs (Intel Xeon).", "r²SCAN+rVV10 single point with density of states (16 atoms, 54 k-points, 432-point k-mesh for the density of states, spin-polarised): 50 s on 16 vCPUs (Intel Xeon).", "r²SCAN+rVV10+SOC single point with density of states (16 atoms, 54 k-points, 432-point k-mesh for the density of states): 75 s on 16 vCPUs (Intel Xeon).", "Together these used 2.1 vCPU-hours."]}}